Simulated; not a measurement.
{"formula": "CaAl6(SO4)4(OH)12", "space_group": "R-3m", "property": "spin–orbit splittings at the band edges", "method": {"name": "r²SCAN with spin–orbit coupling", "program": "dft", "known_error": "In our tests on 11 semiconductors with no atom heavier than tellurium, r²SCAN's split-off energies were typically 5% under the measured ones (in Carrier and Wei, arXiv:cond-mat/0403409), while its gaps are usually too narrow, and its spin splittings have had only one test against measurement (Sakano et al., arXiv:1205.3005)."}, "notes": ["The bands, and so the gap, were made self-consistent with spin–orbit coupling, with no atom moved.", "The crystal has an inversion, which with time reversal keeps every level twofold, so no band's spins are split.", "But for a few atoms, the crystal's cell is nearly 2 copies of a smaller one. The smaller cell's bands and phonon branches are folded into this one's zone, so a gap may be direct, or a state or mode lie at Γ, only by that folding.", "Coordinates of k are in the reciprocal axes of the conventional cell.", "The remaining notes are on the crystal's structure and ground state.", "The gap in r²SCAN+rVV10 is typically 20 to 30% too narrow, by our tests."], "values": {"r²SCAN_gap_without_the_coupling_eV": 6.7, "r²SCAN_gap_with_the_coupling_eV": 6.7, "valence_top_at": "zone-boundary point k = (0, 0.5, 1)", "conduction_bottom_at": "Γ", "valence_spin_splitting_meV": 0, "valence_spin_splitting_coefficient_α_eV_Å": 0, "conduction_spin_splitting_meV": 0, "conduction_spin_splitting_coefficient_α_eV_Å": 0}, "structure": {"cell": {"a": 6.962, "c": 32.873}, "sites": [["Ca", "3a", 0, 0, 0], ["Al", "18h", 0.1653, 0.8347, 0.5842], ["H", "18h", 0.1339, 0.8661, 0.7239], ["H", "18h", 0.1445, 0.8555, 0.2199], ["S", "6c", 0, 0, 0.1519], ["S", "6c", 0, 0, 0.3429], ["O", "6c", 0, 0, 0.1963], ["O", "6c", 0, 0, 0.2986], ["O", "18h", 0.116, 0.884, 0.1368], ["O", "18h", 0.1159, 0.8841, 0.6419], ["O", "18h", 0.1213, 0.8787, 0.9353], ["O", "18h", 0.1298, 0.8702, 0.4267]], "relaxed_in": "r²SCAN+rVV10", "starting_structure": "a calculated one from the Materials Project"}, "ground_state": {"method": "r²SCAN+rVV10", "program": "dft", "energy_above_hull_meV_per_atom": 0, "magnetic_order": "none"}, "notes_on_the_results": {"notes": ["Without the coupling, neither edge is a threefold level that lies clear of the other bands, so no split-off energy is given."]}, "run_times": {"this_property": ["r²SCAN single point (51 atoms, 25 k-points): 12 s on 4 vCPUs (AMD EPYC).", "r²SCAN single point (51 atoms, 108 k-points): 11 s on 16 vCPUs (AMD EPYC).", "r²SCAN single point with band energies, 2 runs (51 atoms, 25 k-points): 10 s (bands at 8 k-points) and 12 s (bands at 26 k-points) on 16 vCPUs (AMD EPYC).", "r²SCAN+SOC single point with band energies (51 atoms, 25 k-points, with a search for the band edges over many further k-points): 29 s on 16 vCPUs (AMD EPYC).", "Together these used 17 vCPU-minutes."]}}